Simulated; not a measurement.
{"formula": "YRu2Si2", "space_group": "I4/mmm", "property": "relaxed structure and formation energy", "method": {"name": "r²SCAN", "program": "dft", "known_error": "On alloys and other crystals with few anions or none in our tests, it missed measured formation enthalpies by 0.05 eV per atom and volumes by 1.5% on average."}, "notes": ["A learned potential took the relaxation's first steps, and DFT finished it. No distortion of lower symmetry was looked for, except any that an order of spins or orbitals brings, so the crystal may be unstable against one.", "The hull is built from a list of measured and predicted phases of these elements, in the same method. Most of those were relaxed by a learned potential and then loosely by DFT, which in a few left the potential's cell as it was.", "In our tests the cohesive energies of 22 transition metals missed by 0.4 eV per atom on average, and a compound carries its elements' errors in proportion.", "The states at the Fermi level are averaged over about 0.1 eV.", "The formation energy is relative to hcp Y (ferromagnetic in r²SCAN, unlike the real metal; the moments lower it by about 40 meV per atom), hcp Ru and diamond Si.", "Our list of phases has no other structure of this formula, so none was compared."], "values": {"formation_energy_eV_per_atom": -0.97, "energy_above_hull_meV_per_atom": 0, "cohesive_energy_eV_per_atom": 6.18, "band_gap_eV": 0.0, "states_at_fermi_level_per_eV_per_atom": 0.42, "unenhanced_sommerfeld_coefficient_mJ_per_K2_per_mol_of_atoms": 0.99, "density_g_per_cm3": 6.97, "volume_Å3_per_atom": 16.55, "magnetic_order": "none", "dimensions_of_bonding": 3, "is_polar": false, "nearest_neighbours_Å": {"Ru–Si": 2.36, "Y–Ru": 3.17}, "neighbours": {"Y": "8 Ru at 3.17 Å and 8 Si at 3.21 Å [2 more Si at 3.50 Å]", "Ru": "4 Si at 2.36 Å, 4 Ru at 2.95 Å and 4 Y at 3.17 Å", "Si": "4 Ru at 2.36 Å, 1 Si at 2.53 Å and 4 Y at 3.21 Å [1 more Y at 3.50 Å]"}, "lowest_mixture_of_other_formulas": [{"formula": "YRu3Si2", "space_group": "P6/mmm", "share_of_atoms": 0.48, "formation_energy_eV_per_atom": -0.695, "structure_is_from": "the Materials Project"}, {"formula": "Y2Ru3Si5", "space_group": "P4/mnc", "share_of_atoms": 0.4, "formation_energy_eV_per_atom": -0.897, "structure_is_by_analogy": true}, {"formula": "YRuSi", "space_group": "P4/nmm", "share_of_atoms": 0.12, "formation_energy_eV_per_atom": -0.886, "structure_is_by_analogy": true}], "energy_above_that_mixture_meV_per_atom": -171}, "structure": {"cell": {"a": 4.166, "c": 9.534}, "sites": [["Y", "2a", 0, 0, 0], ["Ru", "4d", 0, 0.5, 0.25], ["Si", "4e", 0, 0, 0.3671]], "relaxed_in": "r²SCAN", "before_relaxation": {"source": "a calculated one from the Materials Project", "space_group": "I4/mmm", "cell": {"a": 4.167, "c": 9.54}, "sites": [["Y", "2a", 0, 0, 0], ["Ru", "4d", 0, 0.5, 0.25], ["Si", "4e", 0, 0, 0.3672]]}}, "measured": ["Measured at an unlisted temperature: a = 4.156 Å and c = 9.537 Å (Hiebl et al., Journal of Magnetism and Magnetic Materials 37, 287, 1983; COD 1538179). The relaxed volume is 0.5% larger. Only the cell is compared, since that entry's coordinates are uncertain."], "notes_on_the_results": {"notes": ["The relaxed crystal is itself among the listed phases, one from the Materials Project, and the Materials Project or the COD lists a sample in its space group.", "No lower state came from starting with parallel or opposed spins."]}, "run_times": {"relaxation_and_ground_state": ["r²SCAN single point, 13 runs: from 4 s (5 atoms, 400 k-points, light settings) to 50 s (10 atoms, 216 k-points, spin-polarised, light settings) on 4 vCPUs (Intel Xeon), summing to 4.4 min.", "r²SCAN relaxation (5 atoms, 512 k-points, 5 steps): 39 s on 4 vCPUs (Intel Xeon).", "r²SCAN single point with band energies (5 atoms, 512 k-points, bands at 284 k-points): 13 s on 4 vCPUs (Intel Xeon).", "Together these used 21 vCPU-minutes."]}}